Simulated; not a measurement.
{"formula": "GeH3SBr3", "space_group": "Pc", "property": "electric field gradients and quadrupole couplings", "method": {"name": "r²SCAN+rVV10", "program": "dft", "known_error": "In our tests on 74 crystals, 83 quadrupole couplings of various elements lay typically 10% from the measured ones, and within 25% four times in five, though small ones can be far off."}, "notes": ["The gradients are for atoms at rest. Vzz is the tensor's principal value of largest size. A coupling is the size of eQVzz/h, for the isotope's tabulated quadrupole moment Q (Stone, IAEA, INDC(NDS)-0833, 2021). A site's number counts its element's sites in the structure's order.", "Our tests had no ²H."], "caution": "The crystal's structure or ground state is in some doubt; see the notes after the results.", "values": {"sites": {"Ge": {"Vzz_1e21_V_per_m2": -4.69, "asymmetry": 0.4, "isotope": "73Ge", "quadrupole_coupling_size_MHz": 22.2, "highest_NQR_line_MHz": 3.66}, "H1": {"Vzz_1e21_V_per_m2": 1.69, "asymmetry": 0.05, "isotope": "2H", "quadrupole_coupling_size_MHz": 0.117, "highest_NQR_line_MHz": 0.089}, "H2": {"Vzz_1e21_V_per_m2": 1.3, "asymmetry": 0.09, "isotope": "2H", "quadrupole_coupling_size_MHz": 0.09, "highest_NQR_line_MHz": 0.069}, "H3": {"Vzz_1e21_V_per_m2": 1.73, "asymmetry": 0.05, "isotope": "2H", "quadrupole_coupling_size_MHz": 0.119, "highest_NQR_line_MHz": 0.091}, "S": {"Vzz_1e21_V_per_m2": -12.7, "asymmetry": 0.29, "isotope": "33S", "quadrupole_coupling_size_MHz": 21.4, "highest_NQR_line_MHz": 10.8}, "Br1": {"Vzz_1e21_V_per_m2": 31.0, "asymmetry": 0.07, "Vzz_axis": "towards a neighbouring Ge", "isotope": "79Br", "quadrupole_coupling_size_MHz": 232, "highest_NQR_line_MHz": 116}, "Br2": {"Vzz_1e21_V_per_m2": 24.6, "asymmetry": 0.02, "Vzz_axis": "towards a neighbouring Ge", "isotope": "79Br", "quadrupole_coupling_size_MHz": 184, "highest_NQR_line_MHz": 92.0}, "Br3": {"Vzz_1e21_V_per_m2": 26.2, "asymmetry": 0.49, "Vzz_axis": "at 84° to the line to its nearest atom, an H", "isotope": "79Br", "quadrupole_coupling_size_MHz": 196, "highest_NQR_line_MHz": 102}}}, "structure": {"cell": {"a": 5.643, "b": 7.684, "c": 8.108, "beta": 90.99}, "sites": [["Ge", "2a", 0, 0.2276, 0], ["H", "2a", 0.3367, 0.3926, 0.5753], ["H", "2a", 0.5252, 0.2266, 0.7116], ["H", "2a", 0.6901, 0.3948, 0.5685], ["S", "2a", 0.5133, 0.2752, 0.5453], ["Br", "2a", 0.0212, 0.0479, 0.6617], ["Br", "2a", 0.0189, 0.4474, 0.2396], ["Br", "2a", 0.5434, 0.2304, 0.9815]], "relaxed_in": "r²SCAN+rVV10", "starting_structure": "a calculated one from the Alexandria database"}, "ground_state": {"method": "r²SCAN+rVV10", "program": "dft", "energy_above_hull_meV_per_atom": 18, "magnetic_order": "none"}, "notes_on_the_results": {"notes": ["By Löwdin's projections, Br1's p orbital along the axis of Vzz holds 1.56 electrons, and the two across it 1.91 each on average; Br2's p orbital along the axis of Vzz holds 1.61 electrons, and the two across it 1.91 each on average; Br3's p orbital along the axis of Vzz holds 1.59 electrons, and the two across it 1.89 each on average. These counts move charge from anions to cations, so they compare only between sites with like neighbours, and to about 0.03 electron. In our tests such counts followed large changes of a gradient, but not always those of about 10%.", "The remaining notes are on the crystal's structure and ground state.", "The crystal's relaxation moved far from the starting structure.", "In our tests on crystals of molecules, so narrow a gap in r²SCAN+rVV10 was typically 25 to 40% narrower than HSE06's, which may itself be too narrow."]}, "run_times": {"this_property": ["r²SCAN+rVV10 single point with electric field gradients (16 atoms, 112 k-points): 42 s on 16 vCPUs (Intel Xeon).", "r²SCAN+rVV10 single point (16 atoms, 112 k-points): 15 s on 16 vCPUs (Intel Xeon).", "Together these used 15 vCPU-minutes."]}}